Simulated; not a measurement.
{"formula": "Ba2CoCuN", "space_group": "P4/mmm", "property": "relaxed structure and formation energy", "method": {"name": "r²SCAN", "program": "dft", "known_error": "On magnetic metals in our tests, it missed measured formation enthalpies by 0.08 eV per atom and volumes by 2% on average. Its competing phases and elements may have used any of our builds. Put on one zero, their energies agreed within 0.13 meV per atom in nine of ten, but about one magnetic run in fifty ended in another state."}, "notes": ["A learned potential took the relaxation's first steps, and DFT finished it. No distortion of lower symmetry was looked for, except any that an order of spins or orbitals brings, so the crystal may be unstable against one.", "The hull is built from a list of measured and predicted phases of these elements, in the same method. Most of those were relaxed by a learned potential and then loosely by DFT, which in a few left the potential's cell as it was.", "In our tests the cohesive energies of 22 transition metals missed by 0.4 eV per atom on average, and a compound carries its elements' errors in proportion.", "The states at the Fermi level are averaged over about 0.1 eV.", "Our list of phases has no other structure of this formula, so none was compared.", "r²SCAN can give a metal moments that are too large, or that the real one lacks, and can choose the wrong order.", "r²SCAN puts the magnetic metals Cr, Fe and Co too low in energy beside many of their compounds, so this crystal's energy above the hull may be too high."], "structure": {"cell": {"a": 5.723, "c": 3.559}, "sites": [["Ba", "2e", 0, 0.5, 0.5], ["Co", "1a", 0, 0, 0], ["Cu", "1c", 0.5, 0.5, 0], ["N", "1b", 0, 0, 0.5]], "relaxed_in": "r²SCAN", "before_relaxation": {"source": "a calculated one from the Alexandria database", "space_group": "P4/mmm", "cell": {"a": 5.749, "c": 3.563}, "sites": [["Ba", "2e", 0, 0.5, 0.5], ["Co", "1a", 0, 0, 0], ["Cu", "1c", 0.5, 0.5, 0], ["N", "1b", 0, 0, 0.5]]}}, "values": {"formation_energy_eV_per_atom": -0.272, "energy_above_hull_meV_per_atom": 83, "cohesive_energy_eV_per_atom": 3.77, "band_gap_eV": 0.0, "states_at_fermi_level_per_eV_per_atom": 0.46, "unenhanced_sommerfeld_coefficient_mJ_per_K2_per_mol_of_atoms": 1.09, "density_g_per_cm3": 5.86, "volume_Å3_per_atom": 23.32, "magnetic_order": "antiferromagnetic", "kind_of_order_is_decided_in_this_method": true, "net_moment_μB_per_formula_unit": 0.0, "dimensions_of_bonding": 3, "is_polar": false, "nearest_neighbours_Å": {"Co–N": 1.78, "Ba–N": 2.86, "Ba–Cu": 3.37}, "neighbours": {"Ba": "2 N at 2.86 Å (180° apart), 4 Co at 3.37 Å and 4 Cu at 3.37 Å", "Co": "2 N at 1.78 Å (180° apart) and 8 Ba at 3.37 Å", "Cu": "8 Ba at 3.37 Å", "N": "2 Co at 1.78 Å (180° apart) and 4 Ba at 2.86 Å [NCo₂Ba₄ octahedron]"}, "shortest_distances_of_other_pairs_Å": {"Ba–Ba": 3.56, "Co–Co": 3.56, "Cu–Cu": 3.56}, "lowest_mixture_of_other_formulas": [{"formula": "Ba2N", "space_group": "R-3m", "share_of_atoms": 0.554, "formation_energy_eV_per_atom": -0.59, "structure_is_from": "the Materials Project"}, {"formula": "BaCu13", "space_group": "Fm-3c", "share_of_atoms": 0.215, "formation_energy_eV_per_atom": -0.011, "structure_is_from": "the Materials Project"}, {"formula": "Co", "share_of_atoms": 0.185}, {"formula": "BaCoN", "space_group": "Pnma", "share_of_atoms": 0.046, "formation_energy_eV_per_atom": -0.553, "structure_is_from": "the Materials Project"}], "energy_above_that_mixture_meV_per_atom": 83}, "notes_on_the_results": {"notes": ["The formation energy is relative to bcc Ba, ferromagnetic fcc Co (lower in r²SCAN than its usual form), fcc Cu and N₂ molecules."]}, "run_times": {"relaxation_and_ground_state": ["The learned potential PET-OMat, first guess at the structure, which DFT may not use (5 atoms): 7 s on 4 vCPUs (Intel Xeon).", "r²SCAN single point, 15 runs: from 7 s (5 atoms, 72 k-points, spin-polarised) to 32 s (10 atoms, 160 k-points, spin-polarised, light settings) on 4 vCPUs (AMD EPYC), summing to 3.7 min.", "r²SCAN single point, 2 runs (spin-polarised): 18 s (10 atoms, 360 k-points) and 19 s (20 atoms, 96 k-points, light settings) on 16 vCPUs (AMD EPYC).", "r²SCAN relaxation, 5 runs (5 atoms): from 18 s (720 k-points, 5 steps) to 27 s (350 k-points, spin-polarised, 6 steps) on 4 vCPUs (AMD EPYC), summing to 1.9 min.", "r²SCAN relaxation, 2 runs (10 atoms, spin-polarised, 5 steps): 11 s (192 k-points) and 18 s (160 k-points) on 16 vCPUs (AMD EPYC).", "r²SCAN single point with band energies (10 atoms, 360 k-points, bands at 100 k-points, spin-polarised): 19 s on 16 vCPUs (AMD EPYC).", "Together these used 45 vCPU-minutes."]}}